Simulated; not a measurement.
{"series": "abstraction by a radical, as the crystal changes (reaction: H(g) + Cl* → HCl(g); face: (111); cover of the other sites: Cl)", "what_changes": "the crystal", "about": "These values are gathered from the members' own records, and the series may have further members that aren't given here. A pair of members is compared in the methods that have both. The methods disagree on it if two put it in opposite orders, each by more than any stated margin, and it's otherwise too close to tell if one is within that margin. Signs are counted likewise. A percentage is null where the mean size is within the margin. Agreement between methods doesn't show that they're right.", "quantities": [{"quantity": "the barrier from the lowest earlier minimum on the surface to the saddle, in eV", "methods_and_checks": ["Plane-wave PAW DFT on slabs in the DFT code, with no zero-point terms. A learned potential proposed the structures, r²SCAN+rVV10 converged them, and any other method is a single point on those. This sort of step missed our check against measurements. Against 3 measured activation energies for an H atom to take hydrogen from silicon or diamond, with zero-point terms added and the lowest of our mechanisms for each, r²SCAN+rVV10 was off by 0.15 eV on average (131% of their mean size), and too low in each. Most of that error is diamond's, as silicon has almost no barrier. RPBE has no dispersion term, so can put a state that dispersion binds, as it does a large adsorbed molecule, far too high. The methods' agreement is therefore also counted without it. A value “on a cluster” is a hybrid's on the slab, corrected to the named method on a cluster that is cut from it, and so isn't independent of that hybrid's."], "members": [{"member": "Ge, at a surface Ge atom", "r²SCAN+rVV10": 0.04, "CCSD(T) on a cluster": 0.21, "HSE06-D3(BJ)": 0.13, "rev-vdW-DF2": -0.01, "RPBE": 0.1, "ωB97M-V on a cluster": 0.22}, {"member": "Si, at a surface Si atom", "r²SCAN+rVV10": 0.23, "CCSD(T) on a cluster": 0.51, "HSE06-D3(BJ)": 0.35, "rev-vdW-DF2": 0.13, "RPBE": 0.2, "ωB97M-V on a cluster": 0.51}], "agreement": {"margin": 0.03, "all methods but CCSD(T) on a cluster and RPBE and ωB97M-V on a cluster": {"on_each_member's_sign": {"agree": 1, "disagree": 0, "too_close_to_tell": 1}, "on_each_pair's_order": {"agree": 1, "disagree": 0}}, "all methods": {"on_each_member's_sign": {"agree": 1, "disagree": 0, "too_close_to_tell": 1}, "on_each_pair's_order": {"agree": 1, "disagree": 0}}, "HSE06-D3(BJ) against r²SCAN+rVV10": {"on_each_member's_sign": {"agree": 2, "disagree": 0}, "on_each_pair's_order": {"agree": 1, "disagree": 0}, "mean_difference": 0.105, "mean_absolute_difference_as_percent_of_the_mean_size": 77.8, "mean_absolute_difference_in_changes_between_members_as_percent_of_their_mean_size": 15.8}, "rev-vdW-DF2 against r²SCAN+rVV10": {"on_each_member's_sign": {"agree": 1, "disagree": 0, "too_close_to_tell": 1}, "on_each_pair's_order": {"agree": 1, "disagree": 0}, "mean_difference": -0.075, "mean_absolute_difference_as_percent_of_the_mean_size": 55.6, "mean_absolute_difference_in_changes_between_members_as_percent_of_their_mean_size": 26.3}, "CCSD(T) on a cluster against r²SCAN+rVV10": {"on_each_member's_sign": {"agree": 2, "disagree": 0}, "on_each_pair's_order": {"agree": 1, "disagree": 0}, "mean_difference": 0.225, "mean_absolute_difference_as_percent_of_the_mean_size": 166.7, "mean_absolute_difference_in_changes_between_members_as_percent_of_their_mean_size": 57.9}, "RPBE against r²SCAN+rVV10": {"on_each_member's_sign": {"agree": 2, "disagree": 0}, "on_each_pair's_order": {"agree": 1, "disagree": 0}, "mean_difference": 0.015, "mean_absolute_difference_as_percent_of_the_mean_size": 33.3, "mean_absolute_difference_in_changes_between_members_as_percent_of_their_mean_size": 47.4}, "ωB97M-V on a cluster against r²SCAN+rVV10": {"on_each_member's_sign": {"agree": 2, "disagree": 0}, "on_each_pair's_order": {"agree": 1, "disagree": 0}, "mean_difference": 0.23, "mean_absolute_difference_as_percent_of_the_mean_size": 170.4, "mean_absolute_difference_in_changes_between_members_as_percent_of_their_mean_size": 52.6}}}, {"quantity": "the largest rise on the whole way from the reactants to the products, any desorption included, in eV", "methods_and_checks": ["Plane-wave PAW DFT on slabs in the DFT code, with no zero-point terms. A learned potential proposed the structures, r²SCAN+rVV10 converged them, and any other method is a single point on those. This sort of step missed our check against measurements. Against 3 measured activation energies for an H atom to take hydrogen from silicon or diamond, with zero-point terms added and the lowest of our mechanisms for each, r²SCAN+rVV10 was off by 0.15 eV on average (131% of their mean size), and too low in each. Most of that error is diamond's, as silicon has almost no barrier. RPBE has no dispersion term, so can put a state that dispersion binds, as it does a large adsorbed molecule, far too high. The methods' agreement is therefore also counted without it. A value “on a cluster” is a hybrid's on the slab, corrected to the named method on a cluster that is cut from it, and so isn't independent of that hybrid's."], "members": [{"member": "Ge, at a surface Ge atom", "r²SCAN+rVV10": 0.14, "CCSD(T) on a cluster": 0.21, "HSE06-D3(BJ)": 0.18, "rev-vdW-DF2": 0.14, "RPBE": 0.12, "ωB97M-V on a cluster": 0.24}, {"member": "Si, at a surface Si atom", "r²SCAN+rVV10": 0.25, "CCSD(T) on a cluster": 0.51, "HSE06-D3(BJ)": 0.35, "rev-vdW-DF2": 0.26, "RPBE": 0.25, "ωB97M-V on a cluster": 0.52}], "agreement": {"margin": 0.03, "all methods but CCSD(T) on a cluster and RPBE and ωB97M-V on a cluster": {"on_each_member's_sign": {"agree": 2, "disagree": 0}, "on_each_pair's_order": {"agree": 1, "disagree": 0}}, "all methods": {"on_each_member's_sign": {"agree": 2, "disagree": 0}, "on_each_pair's_order": {"agree": 1, "disagree": 0}}, "HSE06-D3(BJ) against r²SCAN+rVV10": {"on_each_member's_sign": {"agree": 2, "disagree": 0}, "on_each_pair's_order": {"agree": 1, "disagree": 0}, "mean_difference": 0.07, "mean_absolute_difference_as_percent_of_the_mean_size": 35.9, "mean_absolute_difference_in_changes_between_members_as_percent_of_their_mean_size": 54.5}, "rev-vdW-DF2 against r²SCAN+rVV10": {"on_each_member's_sign": {"agree": 2, "disagree": 0}, "on_each_pair's_order": {"agree": 1, "disagree": 0}, "mean_difference": 0.005, "mean_absolute_difference_as_percent_of_the_mean_size": 2.6, "mean_absolute_difference_in_changes_between_members_as_percent_of_their_mean_size": 9.1}, "CCSD(T) on a cluster against r²SCAN+rVV10": {"on_each_member's_sign": {"agree": 2, "disagree": 0}, "on_each_pair's_order": {"agree": 1, "disagree": 0}, "mean_difference": 0.165, "mean_absolute_difference_as_percent_of_the_mean_size": 84.6, "mean_absolute_difference_in_changes_between_members_as_percent_of_their_mean_size": 172.7}, "RPBE against r²SCAN+rVV10": {"on_each_member's_sign": {"agree": 2, "disagree": 0}, "on_each_pair's_order": {"agree": 1, "disagree": 0}, "mean_difference": -0.01, "mean_absolute_difference_as_percent_of_the_mean_size": 5.1, "mean_absolute_difference_in_changes_between_members_as_percent_of_their_mean_size": 18.2}, "ωB97M-V on a cluster against r²SCAN+rVV10": {"on_each_member's_sign": {"agree": 2, "disagree": 0}, "on_each_pair's_order": {"agree": 1, "disagree": 0}, "mean_difference": 0.185, "mean_absolute_difference_as_percent_of_the_mean_size": 94.9, "mean_absolute_difference_in_changes_between_members_as_percent_of_their_mean_size": 154.5}}}, {"quantity": "the saddle's energy from the gas, in eV", "methods_and_checks": ["Plane-wave PAW DFT on slabs in the DFT code, with no zero-point terms. A learned potential proposed the structures, r²SCAN+rVV10 converged them, and any other method is a single point on those. This sort of step missed our check against measurements. Against 3 measured activation energies for an H atom to take hydrogen from silicon or diamond, with zero-point terms added and the lowest of our mechanisms for each, r²SCAN+rVV10 was off by 0.15 eV on average (131% of their mean size), and too low in each. Most of that error is diamond's, as silicon has almost no barrier. RPBE has no dispersion term, so can put a state that dispersion binds, as it does a large adsorbed molecule, far too high. The methods' agreement is therefore also counted without it. A value “on a cluster” is a hybrid's on the slab, corrected to the named method on a cluster that is cut from it, and so isn't independent of that hybrid's."], "members": [{"member": "Ge, at a surface Ge atom", "r²SCAN+rVV10": 0.0, "CCSD(T) on a cluster": 0.2, "HSE06-D3(BJ)": 0.11, "rev-vdW-DF2": -0.05, "RPBE": 0.12, "ωB97M-V on a cluster": 0.24}, {"member": "Si, at a surface Si atom", "r²SCAN+rVV10": 0.17, "CCSD(T) on a cluster": 0.49, "HSE06-D3(BJ)": 0.33, "rev-vdW-DF2": 0.07, "RPBE": 0.25, "ωB97M-V on a cluster": 0.52}], "agreement": {"margin": 0.03, "all methods but CCSD(T) on a cluster and RPBE and ωB97M-V on a cluster": {"on_each_member's_sign": {"agree": 1, "disagree": 1}, "on_each_pair's_order": {"agree": 1, "disagree": 0}}, "all methods": {"on_each_member's_sign": {"agree": 1, "disagree": 1}, "on_each_pair's_order": {"agree": 1, "disagree": 0}}, "HSE06-D3(BJ) against r²SCAN+rVV10": {"on_each_member's_sign": {"agree": 1, "disagree": 0, "too_close_to_tell": 1}, "on_each_pair's_order": {"agree": 1, "disagree": 0}, "mean_difference": 0.135, "mean_absolute_difference_as_percent_of_the_mean_size": 158.8, "mean_absolute_difference_in_changes_between_members_as_percent_of_their_mean_size": 29.4}, "rev-vdW-DF2 against r²SCAN+rVV10": {"on_each_member's_sign": {"agree": 1, "disagree": 0, "too_close_to_tell": 1}, "on_each_pair's_order": {"agree": 1, "disagree": 0}, "mean_difference": -0.075, "mean_absolute_difference_as_percent_of_the_mean_size": 88.2, "mean_absolute_difference_in_changes_between_members_as_percent_of_their_mean_size": 29.4}, "CCSD(T) on a cluster against r²SCAN+rVV10": {"on_each_member's_sign": {"agree": 1, "disagree": 0, "too_close_to_tell": 1}, "on_each_pair's_order": {"agree": 1, "disagree": 0}, "mean_difference": 0.26, "mean_absolute_difference_as_percent_of_the_mean_size": 305.9, "mean_absolute_difference_in_changes_between_members_as_percent_of_their_mean_size": 70.6}, "RPBE against r²SCAN+rVV10": {"on_each_member's_sign": {"agree": 1, "disagree": 0, "too_close_to_tell": 1}, "on_each_pair's_order": {"agree": 1, "disagree": 0}, "mean_difference": 0.1, "mean_absolute_difference_as_percent_of_the_mean_size": 117.6, "mean_absolute_difference_in_changes_between_members_as_percent_of_their_mean_size": 23.5}, "ωB97M-V on a cluster against r²SCAN+rVV10": {"on_each_member's_sign": {"agree": 1, "disagree": 0, "too_close_to_tell": 1}, "on_each_pair's_order": {"agree": 1, "disagree": 0}, "mean_difference": 0.295, "mean_absolute_difference_as_percent_of_the_mean_size": 347.1, "mean_absolute_difference_in_changes_between_members_as_percent_of_their_mean_size": 64.7}}}, {"quantity": "the adsorption energy, in eV", "methods_and_checks": ["Plane-wave PAW DFT on slabs in the DFT code, with no zero-point terms. A learned potential proposed the structures, r²SCAN+rVV10 converged them, and any other method is a single point on those. This sort of step missed our check against measurements. Against 3 measured activation energies for an H atom to take hydrogen from silicon or diamond, with zero-point terms added and the lowest of our mechanisms for each, r²SCAN+rVV10 was off by 0.15 eV on average (131% of their mean size), and too low in each. Most of that error is diamond's, as silicon has almost no barrier. RPBE has no dispersion term, so can put a state that dispersion binds, as it does a large adsorbed molecule, far too high. The methods' agreement is therefore also counted without it. A value “on a cluster” is a hybrid's on the slab, corrected to the named method on a cluster that is cut from it, and so isn't independent of that hybrid's."], "members": [{"member": "Ge, at a surface Ge atom", "r²SCAN+rVV10": -0.04, "CCSD(T) on a cluster": -0.02, "HSE06-D3(BJ)": -0.02, "rev-vdW-DF2": -0.04, "RPBE": 0.02, "ωB97M-V on a cluster": 0.02}, {"member": "Si, at a surface Si atom", "r²SCAN+rVV10": -0.05, "CCSD(T) on a cluster": -0.02, "HSE06-D3(BJ)": -0.02, "rev-vdW-DF2": -0.06, "RPBE": 0.05, "ωB97M-V on a cluster": 0.01}], "agreement": {"margin": 0.03, "all methods but CCSD(T) on a cluster and RPBE and ωB97M-V on a cluster": {"on_each_member's_sign": {"agree": 0, "disagree": 0, "too_close_to_tell": 2}, "on_each_pair's_order": {"agree": 0, "disagree": 0, "too_close_to_tell": 1}}, "all methods": {"on_each_member's_sign": {"agree": 0, "disagree": 1, "too_close_to_tell": 1}, "on_each_pair's_order": {"agree": 0, "disagree": 0, "too_close_to_tell": 1}}, "HSE06-D3(BJ) against r²SCAN+rVV10": {"on_each_member's_sign": {"agree": 0, "disagree": 0, "too_close_to_tell": 2}, "on_each_pair's_order": {"agree": 0, "disagree": 0, "too_close_to_tell": 1}, "mean_difference": 0.025, "mean_absolute_difference_as_percent_of_the_mean_size": 55.6, "mean_absolute_difference_in_changes_between_members_as_percent_of_their_mean_size": null}, "rev-vdW-DF2 against r²SCAN+rVV10": {"on_each_member's_sign": {"agree": 2, "disagree": 0}, "on_each_pair's_order": {"agree": 0, "disagree": 0, "too_close_to_tell": 1}, "mean_difference": -0.005, "mean_absolute_difference_as_percent_of_the_mean_size": 11.1, "mean_absolute_difference_in_changes_between_members_as_percent_of_their_mean_size": null}, "CCSD(T) on a cluster against r²SCAN+rVV10": {"on_each_member's_sign": {"agree": 0, "disagree": 0, "too_close_to_tell": 2}, "on_each_pair's_order": {"agree": 0, "disagree": 0, "too_close_to_tell": 1}, "mean_difference": 0.025, "mean_absolute_difference_as_percent_of_the_mean_size": 55.6, "mean_absolute_difference_in_changes_between_members_as_percent_of_their_mean_size": null}, "RPBE against r²SCAN+rVV10": {"on_each_member's_sign": {"agree": 0, "disagree": 1, "too_close_to_tell": 1}, "on_each_pair's_order": {"agree": 0, "disagree": 0, "too_close_to_tell": 1}, "mean_difference": 0.08, "mean_absolute_difference_as_percent_of_the_mean_size": 177.8, "mean_absolute_difference_in_changes_between_members_as_percent_of_their_mean_size": null}, "ωB97M-V on a cluster against r²SCAN+rVV10": {"on_each_member's_sign": {"agree": 0, "disagree": 0, "too_close_to_tell": 2}, "on_each_pair's_order": {"agree": 0, "disagree": 0, "too_close_to_tell": 1}, "mean_difference": 0.06, "mean_absolute_difference_as_percent_of_the_mean_size": 133.3, "mean_absolute_difference_in_changes_between_members_as_percent_of_their_mean_size": null}}}, {"quantity": "the reaction energy, in eV", "methods_and_checks": ["Plane-wave PAW DFT on slabs in the DFT code, with no zero-point terms. A learned potential proposed the structures, r²SCAN+rVV10 converged them, and any other method is a single point on those. This sort of step missed our check against measurements. Against 3 measured activation energies for an H atom to take hydrogen from silicon or diamond, with zero-point terms added and the lowest of our mechanisms for each, r²SCAN+rVV10 was off by 0.15 eV on average (131% of their mean size), and too low in each. Most of that error is diamond's, as silicon has almost no barrier. RPBE has no dispersion term, so can put a state that dispersion binds, as it does a large adsorbed molecule, far too high. The methods' agreement is therefore also counted without it. A value “on a cluster” is a hybrid's on the slab, corrected to the named method on a cluster that is cut from it, and so isn't independent of that hybrid's."], "members": [{"member": "Ge, at a surface Ge atom", "r²SCAN+rVV10": -0.93, "CCSD(T) on a cluster": -0.94, "HSE06-D3(BJ)": -0.87, "rev-vdW-DF2": -1.13, "RPBE": -1.37, "ωB97M-V on a cluster": -0.93}, {"member": "Si, at a surface Si atom", "r²SCAN+rVV10": -0.4, "CCSD(T) on a cluster": -0.41, "HSE06-D3(BJ)": -0.37, "rev-vdW-DF2": -0.52, "RPBE": -0.83, "ωB97M-V on a cluster": -0.33}], "agreement": {"margin": 0.03, "all methods but CCSD(T) on a cluster and RPBE and ωB97M-V on a cluster": {"on_each_member's_sign": {"agree": 2, "disagree": 0}, "on_each_pair's_order": {"agree": 1, "disagree": 0}}, "all methods": {"on_each_member's_sign": {"agree": 2, "disagree": 0}, "on_each_pair's_order": {"agree": 1, "disagree": 0}}, "HSE06-D3(BJ) against r²SCAN+rVV10": {"on_each_member's_sign": {"agree": 2, "disagree": 0}, "on_each_pair's_order": {"agree": 1, "disagree": 0}, "mean_difference": 0.045, "mean_absolute_difference_as_percent_of_the_mean_size": 6.8, "mean_absolute_difference_in_changes_between_members_as_percent_of_their_mean_size": 5.7}, "rev-vdW-DF2 against r²SCAN+rVV10": {"on_each_member's_sign": {"agree": 2, "disagree": 0}, "on_each_pair's_order": {"agree": 1, "disagree": 0}, "mean_difference": -0.16, "mean_absolute_difference_as_percent_of_the_mean_size": 24.1, "mean_absolute_difference_in_changes_between_members_as_percent_of_their_mean_size": 15.1}, "CCSD(T) on a cluster against r²SCAN+rVV10": {"on_each_member's_sign": {"agree": 2, "disagree": 0}, "on_each_pair's_order": {"agree": 1, "disagree": 0}, "mean_difference": -0.01, "mean_absolute_difference_as_percent_of_the_mean_size": 1.5, "mean_absolute_difference_in_changes_between_members_as_percent_of_their_mean_size": 0.0}, "RPBE against r²SCAN+rVV10": {"on_each_member's_sign": {"agree": 2, "disagree": 0}, "on_each_pair's_order": {"agree": 1, "disagree": 0}, "mean_difference": -0.435, "mean_absolute_difference_as_percent_of_the_mean_size": 65.4, "mean_absolute_difference_in_changes_between_members_as_percent_of_their_mean_size": 1.9}, "ωB97M-V on a cluster against r²SCAN+rVV10": {"on_each_member's_sign": {"agree": 2, "disagree": 0}, "on_each_pair's_order": {"agree": 1, "disagree": 0}, "mean_difference": 0.035, "mean_absolute_difference_as_percent_of_the_mean_size": 5.3, "mean_absolute_difference_in_changes_between_members_as_percent_of_their_mean_size": 13.2}}}]}